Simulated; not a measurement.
{"formula": "Th8Al4H11", "space_group": "P-42m", "property": "plasma frequency and Fermi velocity", "method": {"name": "r²SCAN", "program": "The DFT code and BoltzTraP2 26.3.1", "known_error": "In our tests on 28 metals, its plasma frequencies missed the measured ones by 13% in the median and were mostly too high, most of all in the magnets Fe and FeSn, at 1.7 and 2.6 times the measured."}, "notes": ["BoltzTraP2 interpolated the bands from 360 irreducible k-points. The sums over the Fermi surface are at 300 K, without spin–orbit coupling. The plasma frequency is Drude's, unscreened. All electrons are taken to have one mean free path λ, which isn't calculated. Correlations that make electrons heavier are left out."], "values": {"plasma_frequency_eV": 1.32, "rms_fermi_velocity_1e5_m_per_s": 2.15, "resistivity_times_mean_free_path_1e-16_ohm_m2": 65.2, "lowest_plasma_frequency_eV": 1.16, "highest_plasma_frequency_eV": 1.4, "resistivity_times_mean_free_path_along_best_axis_1e-16_ohm_m2": 57.9, "resistivity_times_mean_free_path_along_worst_axis_1e-16_ohm_m2": 87.4}, "structure": {"cell": {"a": 7.702, "c": 19.007}, "sites": [["Th", "4n", 0.1609, 0.1609, 0.416], ["Th", "4n", 0.1681, 0.1681, 0.0832], ["Th", "4n", 0.1634, 0.1634, 0.7513], ["Th", "4n", 0.3336, 0.3336, 0.5836], ["Th", "4n", 0.3369, 0.3369, 0.2526], ["Th", "4n", 0.3397, 0.3397, 0.9156], ["Al", "2e", 0.5, 0, 0], ["Al", "2f", 0.5, 0, 0.5], ["Al", "4m", 0, 0.5, 0.1681], ["Al", "4m", 0, 0.5, 0.3324], ["H", "1a", 0, 0, 0], ["H", "4n", 0.1293, 0.1293, 0.6339], ["H", "4n", 0.1284, 0.1284, 0.2909], ["H", "4n", 0.127, 0.127, 0.8783], ["H", "4n", 0.1289, 0.1289, 0.5337], ["H", "4n", 0.3715, 0.3715, 0.0337], ["H", "4n", 0.372, 0.372, 0.7907], ["H", "4n", 0.3683, 0.3683, 0.1349], ["H", "4n", 0.3717, 0.3717, 0.3792]], "relaxed_in": "r²SCAN", "starting_structure": "a measured one, of the deuterated compound, from the Crystallography Open Database"}, "ground_state": {"method": "r²SCAN", "program": "dft", "energy_above_hull_meV_per_atom": 43, "magnetic_order": "none"}, "notes_on_the_results": {"notes": ["The plasma frequency is 1.40 eV in the ab plane and 1.16 along c, with a root mean square of 1.32. On their own k-mesh, these sums have 0.24 states per eV and atom at the Fermi level.", "The resistivity times λ is 57.9 × 10⁻¹⁶ Ω m² in the ab plane and 87.4 along c, with a harmonic mean of 65.2."]}, "run_times": {"this_property": ["r²SCAN single point with band energies, 9 runs (69 atoms, 50 k-points): from 57 s (bands at 16 k-points) to 7.7 min (bands at 320 k-points) on 16 vCPUs (AMD EPYC), summing to 40 min.", "BoltzTraP2, band interpolation and Boltzmann transport, 5 runs (69 atoms, 29 bands): from 2 s (16 irreducible k-points) to 4 s (360 irreducible k-points) on 4 vCPUs (AMD EPYC), summing to 14 s.", "Together these used 11 vCPU-hours."]}}